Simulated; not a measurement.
{"formula": "NaRuBr6", "space_group": "P4_2/m", "property": "altermagnetism and spin splitting", "method": {"name": "r²SCAN+rVV10", "program": "dft", "known_error": "Its classing of a given order agreed with a second analysis for all 137 antiferromagnets in our tests, so it is as sure as the calculated order and structure."}, "notes": ["The remaining notes are on the crystal's structure and ground state.", "Without a U, the gap in r²SCAN+rVV10 of a compound with moments on an open d shell can be several times too narrow.", "r²SCAN+rVV10 can choose the wrong magnetic order, or give one to a crystal that really has none."], "caution": "The crystal's structure or ground state is in some doubt; see the notes after the results.", "values": {"is_altermagnet": false, "largest_spin_moment_within_a_sphere_μB": 1.82, "best_other_order_less_best_altermagnet_meV_per_magnetic_atom": -29}, "structure": {"cell": {"a": 6.399, "c": 11.134}, "sites": [["Na", "2e", 0, 0, 0.25], ["Ru", "2c", 0, 0.5, 0], ["Br", "4j", 0.2184, 0.1826, 0], ["Br", "8k", 0.2323, 0.6492, 0.1556]], "relaxed_in": "r²SCAN+rVV10", "starting_structure": "a calculated one, made by putting other elements into a structure from the Materials Project or the Crystallography Open Database and relaxing it with the learned potential PET-OMat"}, "ground_state": {"method": "r²SCAN+rVV10", "program": "dft", "energy_above_hull_meV_per_atom": 23, "magnetic_order": "antiferromagnetic"}, "notes_on_the_results": {"notes": ["In the calculated order, spins are opposed in all of the Ru–Ru pairs at 6.40 Å and in half at 7.17 Å. The real crystal's pattern can be another.", "It isn't an altermagnet, since a translation takes one spin's atoms to the other's, which makes the two spins' bands the same at every k-point. Of the orders that were searched, the best altermagnet lies 29 meV per Ru higher. That compares the best order of each sort on the structure and k-points of the search's rougher runs, and so leaves out what each gains by relaxing.", "The remaining notes are on the crystal's structure and ground state.", "The ground state leaves out spin–orbit coupling, which is strong on Ru, and can change or remove the moments, and with them the order and any gap."]}}